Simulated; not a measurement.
{"formula": "BaSO4", "space_group": "Pnma", "property": "point defect", "of": {"defect": "F on O's site", "site": ["O", "4c", 0.1851, 0.25, 0.5502]}, "method": {"name": "r²SCAN supercell at one k-point, searched from several starting structures in PBEsol, corrected for its size, and set against HSE06's band edges", "program": "VASP 6.6.1, with our DFT code for the band edges and the permittivity, and pydefect 0.10.1 for the correction", "known_error": "Twenty donors' levels were 0.15 eV from measured ones on average, but the seven deeper than 0.1 eV were 0.4 off and the worst 1.4, and localised holes were up to 0.8 eV too deep; formation energies were 0.5 eV off for Schottky and Frenkel pairs, nearly all in halides, and a like calculation of neutral oxygen vacancies was 0.8 eV off."}, "notes": ["The remaining notes are on the crystal's structure and ground state.", "The gap in r²SCAN is typically 20 to 30% too narrow, by our tests."], "caution": "Some of these results are doubtful; see the notes after them.", "structure": {"cell": {"a": 8.905, "b": 5.454, "c": 7.177}, "sites": [["Ba", "4c", 0.1845, 0.25, 0.1578], ["S", "4c", 0.0635, 0.25, 0.6906], ["O", "4c", 0.1851, 0.25, 0.5502], ["O", "4c", 0.4135, 0.25, 0.8941], ["O", "8d", 0.0807, 0.0291, 0.8115]], "relaxed_in": "r²SCAN", "starting_structure": "a measured one from the Crystallography Open Database"}, "values": {"host_band_gap_eV": 8.12, "stable_charges": [1, 0, -1], "transition_levels": [{"charges": "+1/0", "above_valence_band_eV": null, "below_conduction_band_eV": null}, {"charges": "0/-1", "above_valence_band_eV": 3.57, "below_conduction_band_eV": 4.54, "kind": "hole localised at the defect"}], "formation_energy_with_fermi_level_at_valence_band_top_eV": {"+1": -2.19, "0": 0.95, "-1": 4.52}, "formation_energy_with_fermi_level_in_mid_gap_eV": 0.46, "growth_for_these_energies": {"favours_the_defect": "most", "chemical_potentials_from_elements_at_0_K_eV": {"F": -2.37, "O": -1.73}, "in_equilibrium_with": ["elemental S", "solid BaF₂ from the Materials Project", "solid SOF₂ from the Materials Project"]}, "unpaired_electrons": {"+1": 0, "0": 1, "-1": 0}}, "ground_state": {"method": "r²SCAN", "program": "our DFT code", "energy_above_hull_meV_per_atom": 0, "magnetic_order": "none"}, "notes_on_the_results": {"notes": ["Charges from +1 to −1 were calculated, in a supercell of 96 atoms whose images lie 11.4 Å apart. There, at one mean-value k-point, away from Γ, VASP relaxed 13 defect structures with PBEsol, and then, with r²SCAN, the best at each charge that the defect held. A relaxation stops, often at its first step in the second functional, once it is predicted to gain under 4 meV more in the first or 8 meV in the second, and that gain is counted. One that runs out of steps may have up to 50 meV left. The size correction (after Kumagai and Oba) uses a static permittivity of 8.5 to 16.0 by axis. Of three sites it is on the one that is lowest at a charge of +1, by 0.00 and 0.04 eV in PBEsol. Its other charges were started only there, and on another site its levels may differ.", "Aligned by the mean electrostatic potential, HSE06's valence-band top lies 0.84 eV below r²SCAN's, and its conduction-band bottom 0.32 eV above r²SCAN's, whose gap is 6.96 eV with the supercell's settings. Unless it is said below, a deep level stays put while those edges move, so its depth changes by that edge's shift.", "The level (+1/0) isn't settled, since if the localised hole comes out too deep, it comes out too near the valence band. The crossing (+1/−1) doesn't depend on that, and lies 3.36 eV above the valence-band top. At the level (0/−1) the hole is localised on and around one S (one with 3 O neighbours). Its energy is taken from the orbital that it empties, in the distorted cell with that orbital filled, since r²SCAN would spread it out, and moves with the valence-band top from r²SCAN to HSE06. In our tests holes that spread this far over their neighbours came out 0.2 to 0.3 eV too deep in a cell of the usual size.", "At a charge of +1, it has 1 S at 1.62 Å, where O had 1 S at 1.48 Å. At a charge of −1, it has 7 O at 2.64 to 3.05 Å, 2 S at 2.69 to 3.13 Å and 3 Ba at 2.70 Å, where O had 1 S at 1.48 Å, 2 O at 2.41 Å and 1 Ba at 2.82 Å, and lies 1.1 Å off the site, and one O atom has moved 0.8 Å away from the defect's site. At a charge of 0 the defect has the localised hole. 38% of its orbital is on one S, with 44% in all on three O and 15% on one F nearby. The S's 3 bonds to O, of 1.54 Å, shorten by 0.05 Å. The S moves 0.19 Å relative to those neighbours. Farther out, one F at 2.69 Å moves most, by 0.39 Å inwards.", "The following capture's numbers are only for information, and aren't settled, since the carrier is loosely trapped, and in GaN such a one's emission came out 0.8 eV too low. At a charge of 0 the defect can capture an electron from the conduction-band bottom, which frees 4.55 eV. The atoms then move, by 4.7 amu^½ Å in mass-weighted distance, and give 2.05 eV to phonons, so the emission peaks at 2.50 eV. Of that relaxation, 0.48 eV is the correction for the cell's size, mostly for the ions' polarisation beyond it. The motion and its forces are only those within the cell. By the forces that set off that motion, the phonons' mean energy is 76 meV, and so the Huang–Rhys factor is 27. That makes the band 0.93 eV wide at half its height in the cold, and 0.98 eV at 300 K. The two states' parabolas cross 0.76 eV up, which is the classical barrier to capture without light. Any error in HSE06's gap passes into these energies.", "By this method a hole also traps itself in the perfect crystal, by 1.06 eV, so no more than the rest of its depth binds it to the defect.", "These numbers aren't settled, and are only for information. Counted from the valence-band top, the runs put the level (+1/0) at 3.14 eV.", "F₂ and O₂ are taken as no richer than at 1000 K and 1 bar, and all else is at 0 K. With the Fermi level less than 2.19 eV above the valence-band top, or less than 3.60 eV below the conduction-band bottom, its energy is below zero, so it would form until it had pushed the Fermi level back.", "The charge 0 is stable by only 0.22 eV, which is within this method's error, so it may not be stable at all. Only the nearest neighbours are listed, so longer bonds may be left out. HSE06 often makes so wide a gap too narrow, by a few tenths of an eV or, in the widest, by over 2 eV, so levels may lie further from one edge or both than is given, and one just inside the true gap may be missed. The edges' error also passes into the formation energies of charged states, and of those with a shallow or localised carrier.", "The remaining notes are on the crystal's structure and ground state.", "Learned potentials relaxed some other structures of this formula and put them higher, and DFT didn't calculate them, so one may still be lower."]}, "run_times": {"this_property": ["Our DFT code, r²SCAN single point (24 atoms, 36 k-points): 12 s on 4 vCPUs (AMD EPYC).", "Our DFT code, HSE06 single point with band energies (24 atoms, 16 k-points, bands at 2 k-points): 74 s on 16 vCPUs (AMD EPYC).", "Our DFT code, r²SCAN single point with band energies (24 atoms, 64 k-points, bands at 4 k-points): 21 s on 4 vCPUs (AMD EPYC).", "Our DFT code, r²SCAN DFPT Γ-point phonons, permittivity and Born charges with their ground state (24 atoms, 36 k-points, further k-points of its own for the field's response): 50 s on 16 vCPUs (AMD EPYC).", "pydefect, finite-size charge corrections, 16 runs: 2 to 4 s each on 4 vCPUs, summing to 37 s.", "Its runs, timed or not, include those on the perfect crystal, and any on an element, but not those behind its hull of competing phases."]}}